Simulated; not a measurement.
{"formula": "C24H24I2S2Si2", "space_group": "P-1", "property": "electric field gradients and quadrupole couplings", "method": {"name": "r²SCAN+rVV10", "program": "dft", "known_error": "In our tests on 74 crystals, 83 quadrupole couplings of various elements lay typically 10% from the measured ones, and within 25% four times in five, though small ones can be far off."}, "notes": ["The gradients are for atoms at rest. Vzz is the tensor's principal value of largest size. A coupling is the size of eQVzz/h, for the isotope's tabulated quadrupole moment Q (Stone, IAEA, INDC(NDS)-0833, 2021). A site's number counts its element's sites in the structure's order.", "Spin–orbit coupling is left out, which can move the gradients at and beside I. In our tests it moved some heavy elements' by next to nothing, and Bi's in Bi₂Se₃ by over half.", "Our tests had no ²H. Where water or a CH₃, NH₃ or NH₄ group turns, a measured coupling is an average, and can be far smaller."], "caution": "Some of these results are doubtful; see the notes after them.", "values": {"sites": {"Si": {"Vzz_1e21_V_per_m2": 2.85, "asymmetry": 0.1}, "C1": {"Vzz_1e21_V_per_m2": 2.43, "asymmetry": 0.26}, "C2": {"Vzz_1e21_V_per_m2": -1.02, "asymmetry": 0.05}, "C3": {"Vzz_1e21_V_per_m2": -3.35, "asymmetry": 0.02}, "C4": {"Vzz_1e21_V_per_m2": 2.69, "asymmetry": 0.23}, "C5": {"Vzz_1e21_V_per_m2": 2.65, "asymmetry": 0.24}, "C6": {"Vzz_1e21_V_per_m2": -0.87, "asymmetry": 0.33}, "C7": {"Vzz_1e21_V_per_m2": 2.44, "asymmetry": 0.86}, "C8": {"Vzz_1e21_V_per_m2": -0.98, "asymmetry": 0.29}, "C9": {"Vzz_1e21_V_per_m2": 2.28, "asymmetry": 0.15}, "C10": {"Vzz_1e21_V_per_m2": 2.31, "asymmetry": 0.09}, "C11": {"Vzz_1e21_V_per_m2": -2.36, "asymmetry": 0.13}, "C12": {"Vzz_1e21_V_per_m2": 2.01, "asymmetry": 0.74}, "H1": {"Vzz_1e21_V_per_m2": 2.89, "asymmetry": 0.03, "isotope": "2H", "quadrupole_coupling_size_MHz": 0.2, "highest_NQR_line_MHz": 0.151}, "H2": {"Vzz_1e21_V_per_m2": 2.86, "asymmetry": 0.03, "isotope": "2H", "quadrupole_coupling_size_MHz": 0.198, "highest_NQR_line_MHz": 0.149}, "H3": {"Vzz_1e21_V_per_m2": 2.89, "asymmetry": 0.09, "isotope": "2H", "quadrupole_coupling_size_MHz": 0.2, "highest_NQR_line_MHz": 0.154}, "H4": {"Vzz_1e21_V_per_m2": 2.85, "asymmetry": 0.02, "isotope": "2H", "quadrupole_coupling_size_MHz": 0.197, "highest_NQR_line_MHz": 0.149}, "H5": {"Vzz_1e21_V_per_m2": 2.82, "asymmetry": 0.03, "isotope": "2H", "quadrupole_coupling_size_MHz": 0.195, "highest_NQR_line_MHz": 0.148}, "H6": {"Vzz_1e21_V_per_m2": 2.82, "asymmetry": 0.02, "isotope": "2H", "quadrupole_coupling_size_MHz": 0.195, "highest_NQR_line_MHz": 0.147}, "H7": {"Vzz_1e21_V_per_m2": 2.89, "asymmetry": 0.03, "isotope": "2H", "quadrupole_coupling_size_MHz": 0.2, "highest_NQR_line_MHz": 0.151}, "H8": {"Vzz_1e21_V_per_m2": 2.86, "asymmetry": 0.07, "isotope": "2H", "quadrupole_coupling_size_MHz": 0.198, "highest_NQR_line_MHz": 0.152}, "H9": {"Vzz_1e21_V_per_m2": 2.84, "asymmetry": 0.02, "isotope": "2H", "quadrupole_coupling_size_MHz": 0.197, "highest_NQR_line_MHz": 0.149}, "H10": {"Vzz_1e21_V_per_m2": 2.84, "asymmetry": 0.02, "isotope": "2H", "quadrupole_coupling_size_MHz": 0.196, "highest_NQR_line_MHz": 0.148}, "H11": {"Vzz_1e21_V_per_m2": 2.86, "asymmetry": 0.08, "isotope": "2H", "quadrupole_coupling_size_MHz": 0.198, "highest_NQR_line_MHz": 0.152}, "H12": {"Vzz_1e21_V_per_m2": 2.83, "asymmetry": 0.02, "isotope": "2H", "quadrupole_coupling_size_MHz": 0.195, "highest_NQR_line_MHz": 0.147}, "S": {"Vzz_1e21_V_per_m2": 18.4, "asymmetry": 0.88, "isotope": "33S", "quadrupole_coupling_size_MHz": 31.0, "highest_NQR_line_MHz": 17.4}, "I": {"Vzz_1e21_V_per_m2": 109, "asymmetry": 0.08, "Vzz_axis": "towards a neighbouring C", "isotope": "127I", "quadrupole_coupling_size_MHz": 1809, "highest_NQR_line_MHz": 542}}}, "structure": {"cell": {"a": 6.617, "b": 7.386, "c": 13.183, "alpha": 88.66, "beta": 82.13, "gamma": 76.14}, "sites": [["Si", "2i", 0.1134, 0.0757, 0.2021], ["C", "2i", 0.0479, 0.3965, 0.5877], ["C", "2i", 0.0341, 0.8912, 0.1329], ["C", "2i", 0.1354, 0.7897, 0.72], ["C", "2i", 0.1562, 0.496, 0.4142], ["C", "2i", 0.205, 0.3885, 0.5048], ["C", "2i", 0.2389, 0.2204, 0.1069], ["C", "2i", 0.3051, 0.659, 0.7438], ["C", "2i", 0.2958, 0.9713, 0.2953], ["C", "2i", 0.3153, 0.4894, 0.3301], ["C", "2i", 0.4098, 0.2747, 0.5065], ["C", "2i", 0.4421, 0.7313, 0.5774], ["C", "2i", 0.4863, 0.6218, 0.6669], ["H", "2i", -0.035, 0.7989, 0.1853], ["H", "2i", 0.0835, 0.0447, 0.9162], ["H", "2i", 0.0857, 0.3157, 0.6554], ["H", "2i", 0.1563, 0.2471, 0.0399], ["H", "2i", 0.1685, 0.805, 0.0843], ["H", "2i", 0.2291, 0.8795, 0.3493], ["H", "2i", 0.2437, 0.3541, 0.1387], ["H", "2i", 0.2792, 0.5715, 0.2627], ["H", "2i", 0.3327, 0.0797, 0.3394], ["H", "2i", 0.4012, 0.1445, 0.0819], ["H", "2i", 0.4448, 0.1915, 0.5736], ["H", "2i", 0.4429, 0.8881, 0.2547], ["S", "2i", 0.1875, 0.8702, 0.5952], ["I", "2i", 0.3109, 0.5151, 0.8827]], "relaxed_in": "r²SCAN+rVV10", "starting_structure": "a measured one from the Crystallography Open Database"}, "ground_state": {"method": "r²SCAN+rVV10", "program": "dft", "energy_above_hull_meV_per_atom": 172, "magnetic_order": "none"}, "notes_on_the_results": {"notes": ["By Löwdin's projections, I's p orbital along the axis of Vzz holds 1.10 electrons, and the two across it 1.94 each on average. These counts move charge from anions to cations, so they compare only between sites with like neighbours, and to about 0.03 electron. In our tests such counts followed large changes of a gradient, but not always those of about 10%.", "Where the asymmetry is near 1, Vzz's sign and axis say little.", "The remaining notes are on the crystal's structure and ground state.", "In our tests on crystals of molecules, so narrow a gap in r²SCAN+rVV10 was typically 25 to 40% narrower than HSE06's, which may itself be too narrow."]}, "run_times": {"this_property": ["r²SCAN+rVV10 single point with electric field gradients (54 atoms, 80 k-points): 27 s on 16 vCPUs (AMD EPYC).", "r²SCAN+rVV10 single point (54 atoms, 80 k-points): 1.8 min on 16 vCPUs (Intel Xeon).", "Together these used 37 vCPU-minutes."]}}